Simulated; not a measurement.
{"formula": "Zr9Mo4Fe", "space_group": "P6_3/mmc", "property": "phonon spectrum", "method": {"name": "harmonic phonons by finite displacements in r²SCAN", "program": "The DFT code for the forces and phonopy 4.13 for the interpolation, with our own scripts for the force constants and sums", "known_error": "In our tests on crystals that r²SCAN makes magnetic metals, the highest optical frequency at Γ, without any longitudinal shift, was typically 4% from the measured one and at worst 19% (12 crystals), but it gave a stable ferromagnet (hcp Co) a large imaginary mode in two programs."}, "notes": ["The force constants are from frozen waves at 4 distinct wavevectors, on a superlattice that is at least 16 Å across.", "The electrons are smeared by 0.15 eV, which weakens any anomaly that comes from the Fermi surface.", "The sums over the modes are given whether or not the crystal survives to each temperature, and leave out anharmonicity, thermal expansion, the electrons' part and the spins' part.", "The k-points can move a metal's low modes far: in our tests a denser mesh raised one by half in one metal, and made a large imaginary one real in another.", "The spectrum is that of this magnetic state, and weak moments that the real metal lacks could hide an instability.", "An instability that the Fermi surface causes between the calculated wavevectors could be missed, as could a weak one to a uniform strain.", "The Debye temperature is that of a Debye spectrum with the same mean frequency, and can lie far from the usual one, which rests on the sound waves.", "The dispersion's lines are in the reciprocal axes of the conventional cell, and run from Γ up to the wave that doubles the primitive cell. A point with * is interpolated, which is least sure for the lowest branches, and can make a real mode imaginary.", "The remaining notes are on the crystal's structure and ground state.", "r²SCAN puts the magnetic metals Cr, Fe and Co too low in energy beside many of their compounds, so one that has been made can seem unstable, most of all where that element is among its competing phases.", "r²SCAN can give a metal moments that are too large, or that the real one lacks, and can choose the wrong order."], "caution": "The crystal's structure or ground state is in some doubt; see the notes after the results.", "structure": {"cell": {"a": 8.832, "c": 8.353}, "sites": [["Zr", "6h", 0.541, 0.082, 0.25], ["Zr", "12k", 0.2007, 0.4014, 0.0585], ["Mo", "2a", 0, 0, 0], ["Mo", "6h", 0.8902, 0.7804, 0.25], ["Fe", "2c", "1/3", "2/3", 0.25]], "relaxed_in": "r²SCAN", "starting_structure": "a calculated one from the Materials Project"}, "values": {"has_imaginary_modes": false, "highest_frequency_cm-1": 242, "optical_frequencies_at_gamma_cm-1": [74, 74, 75, 89, 89, 92, 92, 94, 99, 99, 102, 102, 106, 108, 108, 108, 108, 111, 111, 111, 112, 116, 122, 122, 125, 135, 136, 136, 138, 138, 139, 141, 141, 144, 148, 152, 153, 155, 155, 156, 156, 159, 160, 168, 168, 168, 168, 168, 170, 170, 172, 172, 172, 172, 175, 177, 182, 184, 184, 187, 187, 187, 192, 193, 194, 194, 195, 195, 197, 197, 197, 203, 203, 212, 212, 214, 215, 216, 219, 219, 242], "frequencies_at_zone_boundary_cm-1": {"A": [42, 42, 42, 42, 86, 86, 86, 86, 89, 89, 97, 97, 97, 97, 101, 101, 102, 102, 111, 111, 111, 111, 118, 118, 122, 122, 122, 122, 126, 126, 134, 134, 138, 138, 138, 138, 149, 149, 153, 153, 153, 153, 156, 156, 156, 156, 160, 160, 164, 164, 166, 166, 166, 166, 175, 175, 175, 175, 183, 183, 183, 183, 188, 188, 188, 188, 190, 190, 192, 192, 192, 192, 198, 198, 198, 198, 216, 216, 216, 216, 216, 216, 231, 231], "M": [44, 47, 50, 54, 56, 71, 74, 80, 80, 82, 98, 100, 103, 104, 105, 105, 107, 111, 115, 117, 117, 118, 120, 123, 125, 127, 129, 131, 133, 133, 134, 136, 139, 142, 146, 146, 147, 148, 151, 152, 152, 154, 155, 155, 155, 156, 157, 162, 164, 165, 166, 168, 169, 169, 170, 173, 174, 177, 179, 183, 186, 186, 187, 188, 191, 192, 194, 194, 196, 197, 198, 198, 200, 204, 204, 206, 207, 214, 215, 215, 218, 220, 222, 238], "L": [48, 48, 60, 60, 68, 68, 74, 74, 86, 86, 91, 91, 99, 99, 106, 106, 112, 112, 119, 119, 120, 120, 127, 127, 128, 128, 129, 129, 133, 133, 136, 136, 141, 141, 141, 141, 145, 145, 147, 147, 149, 149, 153, 153, 155, 155, 160, 160, 163, 163, 167, 167, 168, 168, 172, 172, 174, 174, 174, 174, 180, 180, 187, 187, 188, 188, 189, 189, 197, 197, 197, 197, 201, 201, 201, 201, 214, 214, 216, 216, 220, 220, 228, 228]}, "dispersion_cm-1": {"(ζ, 0, 0)": {"ζ = 0": [0, 0, 0, 74, 74, 75, 89, 89, 92, 92, 94, 99, 99, 102, 102, 106, 108, 108, 108, 108, 111, 111, 111, 112, 116, 122, 122, 125, 135, 136, 136, 138, 138, 139, 141, 141, 144, 148, 152, 153, 155, 155, 156, 156, 159, 161, 168, 168, 168, 168, 168, 170, 170, 172, 172, 172, 172, 175, 177, 182, 184, 184, 187, 187, 187, 193, 193, 194, 194, 195, 195, 197, 197, 197, 203, 203, 212, 212, 214, 215, 216, 219, 219, 242], "ζ = 1/4*": [22, 26, 49, 62, 71, 72, 76, 79, 84, 89, 96, 99, 99, 101, 104, 105, 107, 108, 111, 116, 116, 117, 118, 121, 122, 124, 129, 132, 133, 133, 134, 137, 137, 138, 140, 145, 147, 148, 151, 153, 154, 155, 156, 157, 159, 159, 159, 161, 166, 166, 168, 169, 169, 170, 171, 174, 176, 176, 177, 181, 183, 185, 186, 188, 190, 192, 195, 195, 195, 196, 196, 197, 197, 199, 204, 205, 210, 210, 213, 217, 218, 220, 221, 240], "ζ = 1/2": [44, 47, 50, 54, 56, 71, 74, 80, 80, 82, 98, 100, 103, 104, 105, 105, 107, 111, 115, 117, 117, 118, 120, 123, 125, 127, 129, 131, 133, 133, 134, 136, 139, 142, 146, 146, 147, 148, 151, 152, 152, 154, 155, 155, 155, 156, 157, 162, 164, 165, 166, 168, 169, 169, 170, 173, 174, 177, 179, 183, 186, 186, 187, 188, 191, 192, 194, 194, 196, 197, 198, 198, 200, 204, 204, 206, 207, 214, 215, 215, 218, 220, 222, 238]}, "(ζ, ζ, 0)": {"ζ = 0": [0, 0, 0, 74, 74, 75, 89, 89, 92, 92, 94, 99, 99, 102, 102, 106, 108, 108, 108, 108, 111, 111, 111, 112, 116, 122, 122, 125, 135, 136, 136, 138, 138, 139, 141, 141, 144, 148, 152, 153, 155, 155, 156, 156, 159, 161, 168, 168, 168, 168, 168, 170, 170, 172, 172, 172, 172, 175, 177, 182, 184, 184, 187, 187, 187, 193, 193, 194, 194, 195, 195, 197, 197, 197, 203, 203, 212, 212, 214, 215, 216, 219, 219, 242], "ζ = 1/3*": [51, 51, 54, 56, 60, 60, 63, 63, 82, 99, 100, 100, 105, 109, 110, 110, 113, 113, 113, 116, 116, 117, 120, 120, 125, 125, 128, 128, 128, 131, 134, 134, 138, 143, 143, 145, 145, 147, 150, 152, 152, 154, 154, 159, 159, 160, 163, 163, 163, 165, 165, 166, 166, 170, 172, 172, 176, 176, 178, 183, 183, 185, 187, 188, 188, 191, 191, 195, 197, 199, 199, 202, 203, 203, 204, 207, 212, 212, 214, 214, 215, 222, 222, 237], "ζ = 1/2": [44, 47, 50, 54, 56, 71, 74, 80, 80, 82, 98, 100, 103, 104, 105, 105, 107, 111, 115, 117, 117, 118, 120, 123, 125, 127, 129, 131, 133, 133, 134, 136, 139, 142, 146, 146, 147, 148, 151, 152, 152, 154, 155, 155, 155, 156, 157, 162, 164, 165, 166, 168, 169, 169, 170, 173, 174, 177, 179, 183, 186, 186, 187, 188, 191, 192, 194, 194, 196, 197, 198, 198, 200, 204, 204, 206, 207, 214, 215, 215, 218, 220, 222, 238]}, "(0, 0, ζ)": {"ζ = 0": [0, 0, 0, 74, 74, 75, 89, 89, 92, 92, 94, 99, 99, 102, 102, 106, 108, 108, 108, 108, 111, 111, 111, 112, 116, 122, 122, 125, 135, 136, 136, 138, 138, 139, 141, 141, 144, 148, 152, 153, 155, 155, 156, 156, 159, 161, 168, 168, 168, 168, 168, 170, 170, 172, 172, 172, 172, 175, 177, 182, 184, 184, 187, 187, 187, 193, 193, 194, 194, 195, 195, 197, 197, 197, 203, 203, 212, 212, 214, 215, 216, 219, 219, 242], "ζ = 1/4*": [20, 20, 47, 68, 68, 78, 78, 83, 92, 92, 96, 97, 97, 103, 104, 104, 105, 105, 107, 112, 112, 116, 117, 118, 118, 122, 127, 127, 129, 129, 129, 137, 138, 138, 139, 139, 148, 148, 150, 154, 155, 156, 156, 157, 157, 159, 162, 162, 163, 163, 165, 170, 170, 172, 172, 172, 177, 177, 181, 181, 181, 184, 186, 186, 190, 191, 192, 192, 192, 193, 194, 194, 196, 196, 201, 201, 213, 213, 215, 215, 218, 218, 222, 239], "ζ = 1/2": [42, 42, 42, 42, 86, 86, 86, 86, 89, 89, 97, 97, 97, 97, 101, 101, 102, 102, 111, 111, 111, 111, 118, 118, 122, 122, 122, 122, 126, 126, 134, 134, 138, 138, 138, 138, 149, 149, 153, 153, 153, 153, 156, 156, 156, 156, 160, 160, 164, 164, 166, 166, 166, 166, 175, 175, 175, 175, 183, 183, 183, 183, 188, 188, 188, 188, 190, 190, 192, 192, 192, 192, 198, 198, 198, 198, 216, 216, 216, 216, 216, 216, 231, 231]}}, "density_of_states": {"bin_width_cm-1": 20, "percent_of_modes": [0, 1, 3, 5, 6, 11, 13, 16, 16, 16, 9, 3, 0]}, "mean_frequency_cm-1": 149, "mean_frequency_by_element_cm-1": {"Zr": 141, "Mo": 163, "Fe": 167}, "debye_temperature_of_the_mean_frequency_K": 286, "widest_gap_cm-1": 0, "zero_point_energy_meV_per_atom": 27.7, "vibrational_free_energy_meV_per_atom": {"50 K": 27, "100 K": 23, "200 K": 3, "298 K": -28, "600 K": -168, "1000 K": -413}, "vibrational_entropy_J_per_K_mol_atoms": {"50 K": 3.4, "100 K": 12.0, "200 K": 26.0, "298 K": 35.3, "600 K": 52.3, "1000 K": 64.9}, "isochoric_heat_capacity_J_per_K_mol_atoms": {"50 K": 7.6, "100 K": 17.1, "200 K": 22.5, "298 K": 23.8, "600 K": 24.7, "1000 K": 24.8}, "isochoric_specific_heat_at_298_K_J_per_g_K": 0.264, "mean_on_site_force_constant_N_per_m": {"Zr": 118, "Mo": 161, "Fe": 98}, "rms_displacement_along_one_axis_at_298_K_Å": {"Zr": 0.084, "Mo": 0.074, "Fe": 0.088}, "rms_displacement_along_one_axis_at_0_K_Å": {"Zr": 0.039, "Mo": 0.035, "Fe": 0.045}, "rms_displacement_by_axis_at_298_K_Å": {"Zr": {"c": 0.087, "perpendicular to c": 0.083}, "Mo": {"c": 0.074, "perpendicular to c": 0.074}, "Fe": {"c": 0.082, "perpendicular to c": 0.091}}}, "ground_state": {"method": "r²SCAN", "program": "dft", "energy_above_hull_meV_per_atom": 38, "magnetic_order": "ferromagnetic", "kind_of_order_is_decided_in_this_method": false}, "notes_on_the_results": {"notes": ["The zone's boundary is listed only where a wave doubles the cell. The softest mode there has 62% of its kinetic energy on Zr and 33% on Mo, and moves the atoms mostly perpendicular to c.", "The spectrum has no gap wider than 6 cm⁻¹.", "The forces are those of its calculated ferromagnetic order at 0 K.", "The remaining notes are on the crystal's structure and ground state.", "The magnetic order is undecided, since the lowest states are too close to rank with confidence."]}, "run_times": {"this_property": ["r²SCAN single point, 13 runs (28 atoms, 6×6×6 k-mesh, spin-polarised): 47 s to 16 min each on 16 vCPUs, summing to 1.8 h.", "r²SCAN single point, 31 runs (56 atoms, 108 k-points, spin-polarised): 12 to 24 min each on 32 vCPUs (Intel Xeon), summing to 8.6 h.", "phonopy, phonon spectrum and thermal properties from given force constants (28 atoms): 2 s on 4 vCPUs (AMD EPYC).", "phonopy, phonon density of states from given force constants (28 atoms): 2 s on 4 vCPUs (AMD EPYC).", "phonopy, phonon dispersion from given force constants (28 atoms): 1 s on 4 vCPUs (AMD EPYC).", "Together these used 305 vCPU-hours."]}}